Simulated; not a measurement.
{"formula": "Ba2LaIr3O12", "space_group": "R-3m", "property": "magnetic ground state among collinear orders", "method": {"name": "r²SCAN", "program": "The DFT code, and the DFT code for spin–orbit coupling, in r²SCAN's locally collinear form", "known_error": "On oxides and halides that come out as metals without a U in our tests, it told rightly whether a magnet has a net moment or is an antiferromagnet in 25 of 44, and gave moments to 32 of 38 that have no magnetic order. Its competing phases and elements may have used any of our builds. Put on one zero, their energies agreed within 0.13 meV per atom in nine of ten, but about one magnetic run in fifty ended in another state."}, "notes": ["The moments are spins alone, and a site's is that within a sphere whose radius is about 0.4 of its atom's shortest bond. That holds only a third to three quarters of a 4d or 5d ion's spin.", "A label such as O1 counts that element's sites, in the structure's order.", "The values with spin–orbit coupling rest on a further run, with no atom moved and the spins started along c. All the others leave it out.", "The ground state's two gaps alone don't show whether spin–orbit coupling has inverted the bands.", "Without a U, r²SCAN can turn an insulating oxide or halide with moments into a metal.", "The magnetic orders were compared without spin–orbit coupling, which is strong on Ir, and can change which is lowest.", "r²SCAN can give a metal moments that are too large, or that the real one lacks, and can choose the wrong order."], "caution": "Some of these results are doubtful; see the notes after them.", "values": {"magnetic_order": "antiferromagnetic", "kind_of_order_is_decided_in_this_method": true, "net_moment_μB_per_formula_unit": 0.0, "site_moments_μB": {"Ir": [0.69, -0.69], "O1": [0.04, -0.04], "O2": [0.34, -0.34]}, "with_spin_orbit": {"sizes_of_spin_moments_μB": {"Ir": 0.65, "O": {"from": 0.05, "to": 0.31}}}, "without_it_on_the_same_k_points": {"sizes_of_spin_moments_μB": {"Ir": 0.71, "O": {"from": 0.04, "to": 0.34}}}, "list_of_orders": [{"order": "the ground state's order (spins opposed in none of the Ir–Ir pairs at 3.63 Å, all at 5.88 Å and none at 6.29 Å)", "energy_meV_per_magnetic_atom": -18.1}, {"order": "spins opposed in 2/3 of the Ir–Ir pairs at 3.63 Å, 2/3 at 5.88 Å and 1/3 at 6.29 Å", "energy_meV_per_magnetic_atom": -5.6}, {"order": "spins opposed in 1/3 of the Ir–Ir pairs at 3.63 Å, 1/3 at 5.88 Å and 2/3 at 6.29 Å", "energy_meV_per_magnetic_atom": -4.0}, {"order": "spins opposed in 2/3 of the Ir–Ir pairs at 3.63 Å, 1/3 at 5.88 Å and 1/3 at 6.29 Å", "energy_meV_per_magnetic_atom": -3.3}, {"order": "parallel spins", "energy_meV_per_magnetic_atom": 0}]}, "structure": {"cell": {"a": 7.261, "c": 16.452}, "sites": [["Ba", "6c", 0, 0, 0.3903], ["La", "3a", 0, 0, 0], ["Ir", "9d", 0.5, 0, 0.5], ["O", "18h", 0.13, 0.87, 0.1396], ["O", "18h", 0.1401, 0.8599, 0.7215]], "relaxed_in": "r²SCAN", "starting_structure": "a calculated one from the Alexandria database"}, "ground_state": {"method": "r²SCAN", "program": "The DFT code, and the DFT code for spin–orbit coupling, in r²SCAN's locally collinear form", "energy_above_hull_meV_per_atom": 42}, "notes_on_the_results": {"notes": ["By their coarse meshes of k-points, the list's energies can be several meV off.", "Spins are parallel out to 3.63 Å, and opposed in all of the Ir–Ir pairs at 5.87 Å and in none at 6.29 Å. The spins form alternating (001) layers, 5.5 Å apart.", "This is the lowest state found from eight collinear starts. The list's distances and energies, per Ir, are from rougher runs with fewer k-points, on the structure relaxed from parallel spins. With the two compared states relaxed and with the full k-points, this state lies 19.2 meV per Ir below parallel spins. The list leaves out further states, from −3.0 up.", "The run with the coupling has a gap of 0.17 eV, and the ground state has none without it, where one under 0.05 eV counts as none.", "With spin–orbit coupling, Ir's spin density can point many ways within each atom, and r²SCAN has no unique form for that. The run with it takes the locally collinear form, which follows the spin's direction at each point. The gap and Ir's spin can depend strongly on that choice, and on the code. The projected form, which is the DFT code's default and takes only the spin along one axis, tends to give narrower gaps, and the multicollinear form wider ones. None is known to be the most accurate.", "The integral of the spin density's size, whatever its direction, is 5.75 μB per formula unit with the coupling and 6.09 without it."]}}